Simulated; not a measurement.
{"formula": "Cu3Au3Zn", "space_group": "P6_3/m", "property": "optical response and colour of a metal", "method": {"name": "r²SCAN", "program": "dft", "known_error": "In our tests on 21 metals, its reflectance near 633 nm missed the measured one by 4 percentage points in the median, but by 19 to 28 in copper, TiN and AuAl₂, and in an earlier test by 38 in VN."}, "notes": ["The spectrum is that of independent particles, without local fields or spin–orbit coupling. The free electrons' damping isn't calculated, but taken as 0.1 eV. The transitions between bands are smeared by 0.1 eV, and their lifetimes, which would smooth peaks and dips, are left out.", "A reflectance is a flat surface's at normal incidence, and the colour is that of its mirror reflection in daylight. They and ε are means over polarisations. The film is free-standing and has that mean ε, and the sunlight is AM1.5G. The sphere is far smaller than the wavelength, and a value for a range is a mean over photon energy.", "r²SCAN puts the filled d bands of Cu and Au too high, so any transitions from them begin too low, in a true metal by some tenths of an eV.", "The lowest plasmon is taken as the first energy at which ε₁ rises through zero with an ε₂ under 2, or under 5 if that zero is sharp."], "values": {"unscreened_plasma_energy_of_free_electrons_eV": 7.2, "least_unscreened_plasma_energy_over_polarisations_eV": 6.65, "polarisation_of_plasmon_and_onset": "along c", "lowest_plasmon_eV": null, "interband_onset_eV": null, "reflectance_percent": {"450 nm": 62, "550 nm": 72, "633 nm": 79, "650 nm": 80}, "permittivity_at_633_nm": {"ε1": -16, "ε2": 9.7}, "interband_ε2": {"0.5 eV": 53, "0.75 eV": 28, "1 eV": 24, "1.25 eV": 30, "1.5 eV": 16, "2 eV": 9.0, "3 eV": 6.5, "5 eV": 4.9}, "plasmonic_quality_−ε1/ε2_at_633_nm": 1.6, "colour_CIELAB": {"L*": 88, "a*": 1, "b*": 9, "C*": 9}, "sunlight_absorbed_by_an_opaque_piece_percent": 21, "daylight_through_a_10_nm_film_percent": 35, "width_of_hyperbolic_range_eV": 0.0, "absorption_of_a_small_sphere_in_water_um2_per_um3": {"400 to 700 nm": 24, "700 to 1350 nm": 1.8}, "mean_interband_ε2_from_800_to_2500_nm": 27}, "structure": {"cell": {"a": 7.301, "c": 4.391}, "sites": [["Cu", "6h", 0.0449, 0.2205, 0.25], ["Au", "6h", 0.4525, 0.3622, 0.25], ["Zn", "2c", "1/3", "2/3", 0.25]], "relaxed_in": "r²SCAN", "starting_structure": "a calculated one from the Alexandria database"}, "ground_state": {"method": "r²SCAN", "program": "dft", "energy_above_hull_meV_per_atom": 17, "magnetic_order": "none"}, "notes_on_the_results": {"notes": ["The free electrons' plasma energy is 7.20 eV (6.6 across c and 8.2 along c). The plasmon is given for light polarised along c, where the crystal conducts best. That polarisation's ε₁ first rises through zero at 7.41 eV, but with an ε₂ of 3.4 that is too damped to count as a plasmon. With such a loss a zero counts only if its width is under a fifth of its energy, and this one's width is more than that energy. That polarisation has no plasmon up to 23 eV.", "For light polarised along c, the ε₂ of the transitions between bands is already over 1 at 0.3 eV, the lowest energy that is looked at, so no onset is given.", "The absorption of a small sphere of it in water has no strong, clear peak between 0.5 and 5 eV, but rises to 88 μm² per μm³ by 5 eV. The sphere's plasmon needs ε₁ near −3.5 and a small ε₂.", "From 7.42 eV to 7.51 eV, ε₁ is negative for one polarisation and positive for another. But to count as hyperbolic it has to be larger in size than ε₂ in both, and no such range is 0.05 eV wide. Within that stretch it comes nearest at 7.48 eV, where ε is −0.04 + 3.2i across c and 0.05 + 3.4i along c."]}, "run_times": {"this_property": ["r²SCAN single point with independent-particle optics (14 atoms, 360 k-points, 195 bands, k·p interpolation between the k-points): 3.8 min on 4 vCPUs (Intel Xeon)."]}}